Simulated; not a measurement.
{"formula": "FePd6Pt3", "space_group": "P2_1/m", "property": "Bader charges", "method": {"name": "r²SCAN, with Bader's analysis of the density", "program": "our DFT code", "known_error": "In our tests on over 100 crystals, our DFT code's and VASP's mean charges of an element differed by 0.01 e in the median, and by about 0.3 e at most, in perchlorates, where our DFT code's match a calculation with all the electrons."}, "notes": ["Sites are numbered by element in the order of the structure's list, and are given only where an element's atoms differ by 0.05 e or more.", "A Bader charge is not an oxidation state: in a salt it's usually smaller, and in an alloy it also counts how the atoms share the space.", "Our own script averages the atoms' charges, and gives any maximum of the density on a bond between two like atoms of a non-metal or metalloid to those atoms.", "Electrons between the atoms, as in an electride, count as an atom's unless the density has a maximum there.", "The values leave out spin–orbit coupling.", "The remaining notes are on the crystal's structure and ground state.", "r²SCAN puts the magnetic metals Cr, Fe and Co too low in energy beside many of their compounds, so one that has been made can seem unstable, most of all where that element is among its competing phases.", "r²SCAN can give a metal moments that are too large, or that the real one lacks, and can choose the wrong order."], "values": {"mean_charges_e": {"Fe": 0.84, "Pd": -0.05, "Pt": -0.18}, "charges_of_unlike_sites_e": {"Pd1": -0.16, "Pd2": 0.01, "Pd3": 0.11, "Pd4": -0.15, "Pd5": -0.11, "Pd6": -0.01}, "mean_basin_volumes_Å3": {"Fe": 10.4, "Pd": 14.7, "Pt": 16.6}}, "structure": {"cell": {"a": 8.68, "b": 3.912, "c": 8.726, "beta": 90.57}, "sites": [["Fe", "2e", 0.0556, 0.25, 0.3893], ["Pd", "2e", 0.1353, 0.25, 0.6846], ["Pd", "2e", 0.3435, 0.25, 0.3021], ["Pd", "2e", 0.5523, 0.25, 0.9007], ["Pd", "2e", 0.768, 0.25, 0.5032], ["Pd", "2e", 0.8501, 0.25, 0.8003], ["Pd", "2e", 0.9522, 0.25, 0.1051], ["Pt", "2e", 0.2497, 0.25, 0.9926], ["Pt", "2e", 0.4497, 0.25, 0.5995], ["Pt", "2e", 0.6521, 0.25, 0.2052]], "relaxed_in": "r²SCAN", "starting_structure": "a calculated one from the Alexandria database"}, "ground_state": {"method": "r²SCAN", "program": "our DFT code", "energy_above_hull_meV_per_atom": 39, "magnetic_order": "ferromagnetic"}, "run_times": {"this_property": ["Our DFT code, r²SCAN single point with Bader charges (20 atoms, 288 k-points, spin-polarised): 3.6 min on 16 vCPUs (Intel Xeon)."]}}